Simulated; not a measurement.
{"formula": "Cs2NaRhH6", "space_group": "P-3m1", "property": "elastic stiffness", "method": {"name": "r²SCAN, from the stresses under strains of about 1% with the atoms relaxed, at 0 K", "program": "dft", "known_error": "In our tests of r²SCAN on semiconductors and insulators without moments, the bulk modulus was typically 6% from the measured one (167 crystals), and the shear modulus 4%, mostly too high (57)."}, "notes": ["The constants are the independent ones, in Voigt's notation, with x along a and y in the plane of a and b.", "The first three moduli are a polycrystal's, as Hill's means of Reuss's and Voigt's bounds, and they give the sound speeds and the Debye temperature. The hydrostatic bulk modulus is a single crystal's, in the limit of zero pressure. The minimum conductivity is Cahill's estimate of what vibrations alone would carry in the same solid fully disordered, at high temperature, and isn't the crystal's.", "An elastically stable crystal can still have unstable vibrations.", "The remaining notes are on the crystal's structure and ground state.", "The gap in r²SCAN is typically 20 to 30% too narrow, by our tests."], "caution": "Some of these results are doubtful; see the notes after them.", "values": {"bulk_modulus_GPa": 11.9, "shear_modulus_GPa": 7.3, "young_modulus_GPa": 18.2, "poisson_ratio": 0.25, "elastically_stable": true, "elastic_constants_GPa": {"C11": 26.0, "C12": 9.4, "C13": -2.0, "C33": 45.0, "C44": 3.2, "C14": 0.3}, "density_g_per_cm3": 3.41, "hydrostatic_bulk_modulus_GPa": 11.8, "bulk_modulus_bounds_GPa": [11.8, 12.0], "shear_modulus_bounds_GPa": [5.5, 9.0], "universal_anisotropy_index": 3.2, "bulk_over_shear_modulus": 1.63, "young_moduli_along_x_y_z_GPa": [22.5, 22.5, 44.8], "linear_compressibilities_along_x_y_z_per_TPa": [29.7, 29.7, 24.9], "longitudinal_sound_speed_km_per_s": 2.52, "transverse_sound_speed_km_per_s": 1.46, "mean_sound_speed_km_per_s": 1.62, "debye_temperature_K": 180, "minimum_lattice_thermal_conductivity_W_per_m_K": 0.42}, "structure": {"cell": {"a": 6.345, "c": 5.561}, "sites": [["Cs", "2d", "1/3", "2/3", 0.2931], ["Na", "1a", 0, 0, 0], ["Rh", "1b", 0, 0, 0.5], ["H", "6i", 0.1259, 0.8741, 0.6701]], "relaxed_in": "r²SCAN", "starting_structure": "a calculated one from the Alexandria database"}, "ground_state": {"method": "r²SCAN", "program": "dft", "energy_above_hull_meV_per_atom": 0, "magnetic_order": "none"}, "notes_on_the_results": {"notes": ["The crystal is so anisotropic that its polycrystal's shear modulus, and what follows from that, is only a rough guide."]}, "run_times": {"this_property": ["r²SCAN relaxation in a fixed cell for the elastic constants, 4 runs (10 atoms, 150 k-points, 3 steps): 6 to 11 s each on 16 vCPUs (Intel Xeon), summing to 38 s.", "r²SCAN relaxation in a fixed cell for the elastic constants (10 atoms, 150 k-points, 1 step): 9 s on 4 vCPUs (Intel Xeon).", "Together these used 11 vCPU-minutes."]}}